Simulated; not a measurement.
{"material": "amorphous Ta₀.₈Mg₀.₂O₂.₂ on SiGe₃", "family": "amorphous insulators on silicon, germanium and other cubic channels", "design": {"channel": "SiGe3", "host": "Ta", "guest": "Mg", "share": 0.2, "nitrogen": 0}, "what": "one cell of amorphous Ta₀.₈Mg₀.₂O₂.₂", "formula": "Mg6Ta24O66", "method": "Quenched from the melt with the learned potential PET-MAD, which also gave the vibrations, and relaxed with its cell in r²SCAN (our DFT code). The gap with vibrations is from one snapshot, so its difference from the gap at rest is noisy. A gap is at Γ. It passes over one filled level for every 20 anions, and up to as many empty ones that are spread over fewer than ten atoms. The optical permittivity is from r²SCAN in VASP.", "check_against_measurements": {"summary": "This method failed its check, against internal photoemission from one group on 12 channels and photoemission from seven groups on silicon. Between channels, a change in the insulator's conduction edge over the channel's valence edge was 0.68 eV off (root mean square), where 0.5 was allowed and predicting no change gives 0.70. A change of insulator was 0.69 eV off for electrons, against 0.64, and 0.87 for holes, against 0.92. Without silica, both were about twice as far off as predicting no change. Against internal photoemission, the conduction edges of insulators other than silica lay 0.5 eV too low on silicon, on average, and 0.5 eV too high on germanium. Barriers for holes were 0.7 eV too high on average, and Al₂O₃'s and HfO₂'s on silicon 0.9 to 2.3 eV too high. Nine of the alloy channels weren't compared, SiGe among them. The channel's gap, which the barrier for electrons subtracts, is unchecked, as are the density, the permittivity and the bonds.", "properties": {}}, "caveats": ["By our own rule, a cell is partly crystallised if its cations' strongest Bragg peak is over half a perfect crystal's. Glassy ones have 0.15 to 0.4 of it, and some lie between.", "The hybrid's gaps of these glasses can miss those of real films by about 2 eV either way. Silica's is 9.9 eV against a measured 8.9 (Afanas'ev and Stesmans, 2000)."], "quench_ps": 13.8, "partly_crystallised": false, "density_g_cm3": 6.626, "optical_permittivity_zz": 3.799, "gap_ev": {"r2scan": 4.146, "hse06": 5.243, "dielectric_dependent_pbe0": 6.138, "dielectric_dependent_pbe0_with_vibrations": 5.681}, "cations": {"Mg": {"anions_around": 4.5, "median_bond_angstrom": 2.005}, "Ta": {"anions_around": 5.625, "median_bond_angstrom": 1.959}}, "largest_force_left_ev_angstrom": 0.06, "structure_from_learned_potential": {"lattice_angstrom": [[11.133, 0.0, 0.0], [0.0, 11.133, 0.0], [0.0, 0.0, 11.133]], "sites_fractional": [["O", 0.5103, 0.9327, 0.8435], ["O", 0.6231, 0.7641, 0.6904], ["Mg", 0.5431, 0.4298, 0.5398], ["Ta", 0.0176, 0.4794, 0.5787], ["O", 0.0521, 0.4163, 0.4153], ["O", 0.6687, 0.8394, 0.2198], ["O", 0.7946, 0.3495, 0.825], ["O", 0.0783, 0.9326, 0.6969], ["Ta", 0.4579, 0.0841, 0.8122], ["Ta", 0.6131, 0.0077, 0.2311], ["O", 0.2723, 0.5014, 0.2873], ["Ta", 0.5858, 0.6395, 0.3527], ["O", 0.9948, 0.4467, 0.7453], ["Mg", 0.2203, 0.2067, 0.9002], ["O", 0.5359, 0.0603, 0.3626], ["O", 0.9115, 0.8845, 0.3594], ["Ta", 0.0696, 0.2444, 0.4176], ["O", 0.1766, 0.6493, 0.093], ["O", 0.9074, 0.0191, 0.0125], ["O", 0.7502, 0.0492, 0.5054], ["Ta", 0.1716, 0.056, 0.62], ["O", 0.4561, 0.2865, 0.198], ["O", 0.5806, 0.3893, 0.7707], ["Ta", 0.1389, 0.5955, 0.2378], ["Ta", 0.2745, 0.6215, 0.6579], ["O", 0.2239, 0.2725, 0.3235], ["Mg", 0.8166, 0.1323, 0.1058], ["O", 0.6395, 0.7631, 0.9631], ["O", 0.8552, 0.2957, 0.1201], ["O", 0.9865, 0.3033, 0.588], ["O", 0.9027, 0.2211, 0.3827], ["O", 0.0273, 0.311, 0.9303], ["Mg", 0.2448, 0.7036, 0.9443], ["Ta", 0.8438, 0.7451, 0.2873], ["Ta", 0.5227, 0.7586, 0.8242], ["O", 0.294, 0.716, 0.5269], ["O", 0.9817, 0.6511, 0.3022], ["Ta", 0.6804, 0.2423, 0.7281], ["O", 0.6013, 0.1825, 0.8781], ["O", 0.2971, 0.9671, 0.2789], ["Ta", 0.3152, 0.8381, 0.3968], ["Ta", 0.4082, 0.4471, 0.832], ["Ta", 0.5353, 0.7814, 0.0935], ["Ta", 0.7017, 0.492, 0.8757], ["O", 0.2622, 0.9541, 0.5192], ["O", 0.4014, 0.1525, 0.9588], ["O", 0.0625, 0.1058, 0.2884], ["O", 0.6241, 0.5809, 0.5216], ["O", 0.098, 0.1698, 0.763], ["O", 0.7302, 0.6079, 0.2696], ["O", 0.489, 0.9423, 0.1288], ["O", 0.5503, 0.125, 0.6704], ["O", 0.4074, 0.7583, 0.9831], ["O", 0.4198, 0.3097, 0.4759], ["Ta", 0.3687, 0.3626, 0.3209], ["Mg", 0.5977, 0.1424, 0.4996], ["O", 0.3049, 0.0617, 0.7409], ["O", 0.8789, 0.7904, 0.6282], ["Ta", 0.9642, 0.2746, 0.7622], ["O", 0.6638, 0.2968, 0.5694], ["O", 0.1977, 0.2099, 0.5443], ["O", 0.5011, 0.4901, 0.3614], ["O", 0.6305, 0.137, 0.1114], ["O", 0.7562, 0.5841, 0.7487], ["O", 0.6332, 0.3846, 0.011], ["O", 0.1929, 0.1387, 0.0606], ["O", 0.0971, 0.7933, 0.8993], ["O", 0.0945, 0.6586, 0.6763], ["O", 0.5382, 0.5801, 0.8662], ["O", 0.7817, 0.052, 0.258], ["O", 0.0267, 0.0748, 0.5132], ["O", 0.2753, 0.5545, 0.8389], ["O", 0.7271, 0.7526, 0.4348], ["O", 0.1015, 0.9031, 0.1131], ["O", 0.4056, 0.503, 0.6488], ["Ta", 0.0047, 0.7936, 0.7434], ["Ta", 0.1718, 0.0356, 0.1838], ["O", 0.8827, 0.8209, 0.861], ["O", 0.835, 0.5232, 0.9839], ["O", 0.5077, 0.65, 0.1913], ["Ta", 0.5256, 0.2613, 0.0393], ["O", 0.4727, 0.7805, 0.3826], ["Ta", 0.8783, 0.0501, 0.4093], ["Ta", 0.7493, 0.6814, 0.5952], ["O", 0.0477, 0.4613, 0.1603], ["Mg", 0.3015, 0.3372, 0.6042], ["O", 0.3681, 0.7413, 0.7518], ["O", 0.404, 0.3845, 0.9858], ["O", 0.8806, 0.5691, 0.5441], ["O", 0.3337, 0.3032, 0.7744], ["Ta", 0.9434, 0.4051, 0.0453], ["O", 0.8346, 0.1638, 0.7271], ["O", 0.194, 0.4792, 0.586], ["O", 0.2067, 0.7421, 0.3168], ["Ta", 0.9634, 0.8661, 0.0076], ["O", 0.8776, 0.7769, 0.1201]]}, "structure_after_r2scan": {"lattice_angstrom": [[10.847, 0.383, -0.094], [0.383, 11.254, -0.247], [-0.094, -0.247, 11.401]], "sites_fractional": [["O", 0.5084, 0.9409, 0.841], ["O", 0.6113, 0.7571, 0.6963], ["Mg", 0.5464, 0.4345, 0.5308], ["Ta", 0.0219, 0.4717, 0.5891], ["O", 0.0495, 0.4048, 0.4278], ["O", 0.6632, 0.8523, 0.2238], ["O", 0.8055, 0.3475, 0.8324], ["O", 0.0734, 0.9339, 0.6998], ["Ta", 0.4592, 0.0964, 0.8008], ["Ta", 0.6092, 0.025, 0.2207], ["O", 0.2665, 0.493, 0.2868], ["Ta", 0.5854, 0.6298, 0.3509], ["O", 0.0038, 0.4449, 0.7527], ["Mg", 0.2025, 0.1959, 0.9312], ["O", 0.529, 0.0894, 0.3463], ["O", 0.9038, 0.8844, 0.3656], ["Ta", 0.0712, 0.2358, 0.4215], ["O", 0.1636, 0.638, 0.0829], ["O", 0.9113, 0.0205, 0.0176], ["O", 0.7401, 0.0622, 0.4953], ["Ta", 0.1652, 0.0491, 0.6229], ["O", 0.4476, 0.2935, 0.1819], ["O", 0.5954, 0.3957, 0.7754], ["Ta", 0.1342, 0.5953, 0.2281], ["Ta", 0.2747, 0.6229, 0.6591], ["O", 0.2291, 0.2654, 0.3295], ["Mg", 0.8171, 0.1382, 0.111], ["O", 0.6327, 0.7638, 0.9703], ["O", 0.8609, 0.2961, 0.1172], ["O", 0.9866, 0.3007, 0.5946], ["O", 0.9008, 0.2209, 0.3822], ["O", 0.042, 0.3067, 0.9347], ["Mg", 0.2413, 0.6967, 0.9472], ["Ta", 0.8323, 0.7534, 0.2857], ["Ta", 0.5132, 0.7686, 0.83], ["O", 0.2809, 0.7037, 0.5247], ["O", 0.9768, 0.6521, 0.2958], ["Ta", 0.6869, 0.2401, 0.7268], ["O", 0.6027, 0.1907, 0.8739], ["O", 0.3105, 0.9409, 0.285], ["Ta", 0.3104, 0.8204, 0.4031], ["Ta", 0.4171, 0.4464, 0.8205], ["Ta", 0.5264, 0.792, 0.0974], ["Ta", 0.7061, 0.5021, 0.8734], ["O", 0.2496, 0.9392, 0.5174], ["O", 0.3908, 0.1655, 0.9429], ["O", 0.0738, 0.0936, 0.2978], ["O", 0.6304, 0.5767, 0.5157], ["O", 0.111, 0.1653, 0.7682], ["O", 0.7295, 0.6126, 0.2607], ["O", 0.484, 0.9586, 0.1194], ["O", 0.5645, 0.1244, 0.668], ["O", 0.3964, 0.7711, 0.9857], ["O", 0.4341, 0.3069, 0.4694], ["Ta", 0.3683, 0.3551, 0.3164], ["Mg", 0.579, 0.1607, 0.4963], ["O", 0.3181, 0.0558, 0.7158], ["O", 0.8654, 0.795, 0.638], ["Ta", 0.9713, 0.278, 0.7642], ["O", 0.6656, 0.3, 0.5777], ["O", 0.2018, 0.196, 0.5444], ["O", 0.5045, 0.4844, 0.3535], ["O", 0.6307, 0.1436, 0.1025], ["O", 0.7591, 0.5831, 0.7505], ["O", 0.6322, 0.3894, 0.0093], ["O", 0.2031, 0.1171, 0.0773], ["O", 0.0975, 0.7995, 0.8997], ["O", 0.0899, 0.661, 0.6831], ["O", 0.5352, 0.5861, 0.8662], ["O", 0.7828, 0.0577, 0.2539], ["O", 0.0204, 0.0752, 0.5157], ["O", 0.2752, 0.5564, 0.8294], ["O", 0.7265, 0.7465, 0.4378], ["O", 0.1055, 0.8904, 0.12], ["O", 0.4167, 0.5094, 0.6465], ["Ta", 0.9986, 0.8014, 0.7478], ["Ta", 0.1821, 0.0155, 0.1916], ["O", 0.8755, 0.824, 0.8674], ["O", 0.8352, 0.5263, 0.9898], ["O", 0.4974, 0.6715, 0.199], ["Ta", 0.5266, 0.2729, 0.0261], ["O", 0.4765, 0.768, 0.408], ["Ta", 0.8735, 0.054, 0.4078], ["Ta", 0.7446, 0.6825, 0.5955], ["O", 0.0488, 0.4537, 0.1633], ["Mg", 0.3091, 0.3218, 0.5931], ["O", 0.3575, 0.7464, 0.7538], ["O", 0.3975, 0.3925, 0.9702], ["O", 0.8846, 0.5712, 0.5523], ["O", 0.3755, 0.2976, 0.7495], ["Ta", 0.9449, 0.4015, 0.0475], ["O", 0.8489, 0.1631, 0.7237], ["O", 0.1998, 0.4728, 0.5933], ["O", 0.2059, 0.7321, 0.3098], ["Ta", 0.9609, 0.8641, 0.0126], ["O", 0.8757, 0.7866, 0.125]]}, "run_times": ["r²SCAN and HSE06 on the channel's crystal in our DFT code (8 atoms): 227 s on 16 vCPUs (AMD EPYC).", "melt, quench and vibrations of the glass with PET-MAD, 6 runs (96 atoms): 1,979 to 2,067 s each on 4 vCPUs (AMD EPYC).", "r²SCAN relaxation of the glass in our DFT code, 6 runs (96 atoms): 147 to 316 s each on 16 vCPUs (AMD EPYC).", "levels of the glass in our DFT code, once with HSE06 and twice with dielectric-dependent PBE0, 6 runs (96 atoms): 260 to 437 s each on 16 vCPUs (AMD EPYC, Intel Xeon).", "melt and quench of the insulator on the channel with PET-MAD, 10 runs (232 atoms): 490 to 1,484 s each on 16 vCPUs (AMD EPYC, Intel Xeon).", "r²SCAN relaxation of the stack in our DFT code, 10 runs (232 atoms): 252 to 480 s each on 16 vCPUs (AMD EPYC, Intel Xeon)."]}